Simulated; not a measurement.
{"property": "core-level binding energies and their shifts (XPS)", "surface": "hydroxylated anatase TiO₂(001), with 4.7 terminal OH per nm²", "species": "Zr(NMe2)4 (tetrakis(dimethylamido)zirconium), after a reaction on the surface. It has become C8H26N4Zr (with H2 from the slab, bonded to the surface's O). Within the slab 2 O–H bonds opened.", "structure_from": "r²SCAN+rVV10 in our DFT code relaxed it, after a search with a learned potential. That search was for the whole adsorbate and met this product on the way, so other products may lie lower, and the barrier to it wasn't calculated. In that functional it lies at -3.77 eV from the clean slab and the free adsorbate.", "series": ["Core levels of the products of the adsorption of compounds of Zr on hydroxylated anatase TiO₂(001), with 4.7 terminal OH per nm², changing the ligands", "Core levels of the products of the adsorption of the compounds M(NMe2)4 on hydroxylated anatase TiO₂(001), with 4.7 terminal OH per nm², changing the central atom M", "Core levels of the products of the adsorption of Zr(NMe2)4 on hydroxylated crystalline oxides, changing the oxide"], "slab": "The slab was cut from the bulk crystal, with 4 trilayers, of which the lowest 2 are held. Split water has opened every third row of its Ti–O–Ti bridges, at places that were sought with the learned potential PET-MAD and ranked in r²SCAN+rVV10. Its back has the same ending, which is held too. Here its cell has 36 H, 78 O, 36 Ti, Zr, 8 C and 4 N in all, on 1.28 nm², which makes 0.78 of the added species per nm². The spacing of the opened rows is this cell's, and the slab leaves out the real clean face's reconstruction. One OH in six gives no hydrogen bond.", "definition": "A binding energy is the energy that takes one electron out of that atom's core shell, with the other electrons relaxed and the nuclei held, as in the main line of an X-ray photoelectron spectrum (XPS). It counts from the clean face's vacuum level, with the substrate's own lines held where they are on the clean face, as spectra are aligned in practice. A measured spectrum counts from the sample's Fermi level, and so lies several eV lower, so it's the distances between the lines here, the substrate's included, that compare with one. A shift is this line less the other, so that a positive one is a higher binding energy. Its initial-state part is the change in the depth of the shell's Kohn–Sham level without a hole, and its final-state part is the rest, which is negative where the hole is better screened. Satellites, multiplets and vibrations are left out.", "method": "Plane-wave PAW DFT in VASP 6.6.1, in r²SCAN, HSE06 and PBEsol, all on that one structure, with a cutoff of 450 eV, real-space projectors, Gaussian smearing of 0.05 eV, a shifted 2×2 mesh, and the Coulomb kernel cut off across the vacuum. The PAW files are H, O, Ti_sv, Zr_sv, C and N_GW. Each energy is the difference of two self-consistent total energies, with and without the hole (ΔSCF). The hole is spherical and has no spin, and the rest of the core is frozen. The runs have no spin. The electron leaves the slab. Our own classical correction turns the thin slab, with a hole in every cell, into a thick solid with one hole. It treats the hole as a charge in a layered dielectric (after Komsa and Pasquarello, Phys. Rev. Lett. 110, 095505, 2013), whose permittivity is the slab's own answer to a field in r²SCAN. With a hole the bands' fillings are held, with few or no empty bands, so VASP's warnings of too few bands and of their order are expected. The energy is minimised until a step gains under 3 meV, or for at most 16 steps (twice, if those still gain over 30), in PBEsol from the ground state's orbitals, and then in each other functional from the last one's. That aims at the state which grows out of the ground state, though where the hole pulls an empty level down, electrons can drift into it. HSE06 took one point of that mesh, plus r²SCAN's change from there to the whole mesh. Charges are Bader's, from critic2, and count the hole's own. They're only a rough guide to a shift, since a hole makes its atom's basin swell, and the border between two atoms of one element moves easily. So a species' gain of Bader electrons overstates what the hole draws from the slab, most of all where its atom is bonded to the surface. A bond here is a distance within about 0.4 Å of the sum of two covalent radii.", "scale": "The calculation gives only differences, so each functional is made to match one measured line of each element, which no shift depends on: Zr 3d5/2 at 178.8 eV from the Fermi level in zirconium (as given by the X-Ray Data Booklet), with HSE06 made to match r²SCAN on ZrCl4 gas instead; N 1s at 405.52 eV in NH3 gas (as given by Jana and Herbert, 2023); C 1s at 290.84 eV in CH4 gas (as given by Wang and Chong, 2025); O 1s at 539.9 eV in H2O gas (as given by Ozaki et al., 2016); Ti 2p3/2 at 453.8 eV from the Fermi level in titanium (as given by the X-Ray Data Booklet), with HSE06 made to match r²SCAN on TiCl4 gas instead. ", "known_errors": "Our lab check was on OH, water and small molecules on oxides, half of them on TiO₂. r²SCAN missed 14 measured shifts between two lines of one element in one sample by 0.30 eV on average, or 11% of their mean size (HSE06 by 0.31 eV and PBEsol by 0.29 eV), and by 1.1 at most, and had the right sign in 14 of the 14 of 0.2 eV or more. It missed 4 distances between lines of unlike elements by 0.34 eV on average, or 0.16% (HSE06 by 0.26 eV and PBEsol by 0.53 eV), and by 0.5 at most. That met our own marks. It had no case like this one, with such a species on this sort of substrate, so these values' errors may be larger. A transition metal's own line in a compound is less sure: r²SCAN missed 6 measured shifts of Ti, Cr, Fe and Co between gases by 0.45 eV on average, or 18% (HSE06 by 0.30 eV). The scale of Zr and Ti is set in a metallic crystal, and carries over to other materials less well. On such scales r²SCAN's binding energies of gases were off from measurements by -0.1 to +0.1 eV for Sn, -1.2 to -0.3 eV for Ti, -1.1 to -0.3 eV for Cr, +0.3 to +0.4 eV for Fe and +0.2 to +0.9 eV for Co (at most 0.3%), and no other element was tested. A distance between such a line and another element's has that error too, and shifts between like compounds should be surer. On the molecules by which we chose the PAW files, r²SCAN's shifts differed on average from those of all-electron PySCF, whose whole core relaxes, by 0.05 eV for Zr (2%; 4 molecules; 0.05 eV in the final-state part alone), 0.04 eV for N (1%; 8 molecules; 0.02 eV in the final-state part alone), 0.05 eV for C (1%; 10 molecules; 0.03 eV in the final-state part alone), 0.03 eV for O (2%; 8 molecules; 0.05 eV in the final-state part alone) and 0.09 eV for Ti (3%; 3 molecules; 0.10 eV in the final-state part alone). In tests on a few insulators and semiconductors, a line moved by 0.03 eV on average and 0.16 at most with the holes twice as far apart, at the same coverage (21 holes, in PBEsol); by 0.03 eV on average and 0.10 at most with a thicker slab (9 holes, in PBEsol); by 0.01 eV on average and 0.08 at most with a finer k-mesh (15 holes, in PBEsol); by 0.03 eV on average and 0.13 at most with a cutoff of 600 eV and exact projectors (9 holes, in r²SCAN). Between our thin slabs of one compound, the distance of the substrate's own lines from each other varies by up to about 0.4 eV (0.7 in SrTiO₃). No shift of a surface species from a free molecule was checked against measurements, and such a one also has the error of the face's vacuum level. The lines are for this coverage, and include the field of the species in the other cells. In three PBEsol tests outside metals, a quarter of the coverage moved a line by 0.14 to 0.37 eV, or 14 to 27% of the species' change to the vacuum level. A line also depends on its structure: bonds 0.02 Å shorter moved one molecule's Hf 4f by 0.22 eV.", "substrate": {"about": "Its own lines are of a hole on one atom near the clean slab's middle, which is only 5 Å under its outermost atoms, moved by their initial-state shifts to the mean of that element's atoms there.", "binding_energy_eV": {"Ti 2p3/2": {"r²SCAN": 463.5, "HSE06": 463.84, "PBEsol": 463.03}, "O 1s": {"r²SCAN": 535.65, "HSE06": 535.76, "PBEsol": 535.69}}, "standard_deviation_of_those_atoms'_levels_in_r²SCAN_eV": {"Ti": 0.06, "O": 0.12}, "electronic_permittivity_in_the_slab's_middle_in_r²SCAN": 5.6, "change_of_the_vacuum_level_from_the_clean_face's_in_r²SCAN_eV": -1.32}, "lines": [{"line": "Zr 3d5/2", "atom": "Zr1", "which_is": "Zr in C8H26N4Zr, bonded to 4 N, and to 2 O of the surface", "atoms_like_it_with_itself": 1, "bond_lengths_ang": {"N": [2.07, 2.08, 2.38, 2.41], "surface O": [2.05, 2.37]}, "height_over_the_clean_face's_outermost_heavy_atom_ang": 1.7, "binding_energy_eV": {"r²SCAN": 186.58, "HSE06": 186.63, "PBEsol": 186.2}, "shifts": [{"from": "free Zr(NMe2)4's Zr bonded to 4 N", "eV": {"r²SCAN": 1.36, "HSE06": 1.41, "PBEsol": 1.27}, "initial-state_part_in_r²SCAN_eV": 2.25, "final-state_part_in_r²SCAN_eV": -0.89}], "in_r²SCAN": {"bader_charge_without_and_with_the_hole_e": [2.49, 2.44], "species'_gain_of_bader_electrons_with_the_hole": 0.27, "correction_for_the_hole's_images_already_included_eV": 3.0}}, {"line": "N 1s", "atom": "N2", "which_is": "N in C8H26N4Zr, bonded to H, 2 C and Zr", "atoms_like_it_with_itself": 2, "bond_lengths_ang": {"H": [1.03], "C": [1.48, 1.48], "Zr": [2.38]}, "hydrogen_bonds": ["donated to O, 1.82 Å from the H"], "height_over_the_clean_face's_outermost_heavy_atom_ang": 1.7, "binding_energy_eV": {"r²SCAN": 404.98, "HSE06": 405.09, "PBEsol": 405.01}, "shifts": [{"from": "free Zr(NMe2)4's N bonded to 2 C and Zr", "eV": {"r²SCAN": 2.13, "HSE06": 2.21, "PBEsol": 2.0}, "initial-state_part_in_r²SCAN_eV": 2.58, "final-state_part_in_r²SCAN_eV": -0.45}], "in_r²SCAN": {"bader_charge_without_and_with_the_hole_e": [-1.23, -1.23], "species'_gain_of_bader_electrons_with_the_hole": 0.12, "range_of_the_like_atoms'_initial-state_shifts_from_this_one_eV": [0.0, 0.28], "correction_for_the_hole's_images_already_included_eV": 2.94}}, {"line": "C 1s", "atom": "C3", "which_is": "C in C8H26N4Zr, bonded to 3 H and N", "atoms_like_it_with_itself": 8, "bond_lengths_ang": {"H": [1.09, 1.09, 1.09], "N": [1.48]}, "height_over_the_clean_face's_outermost_heavy_atom_ang": 2.6, "binding_energy_eV": {"r²SCAN": 291.2, "HSE06": 291.25, "PBEsol": 291.12}, "shifts": [{"from": "free Zr(NMe2)4's C bonded to 3 H and N (the mean of 8 such atoms, at 290.89 eV in r²SCAN, which lie from 290.81 to 290.98)", "eV": {"r²SCAN": 0.3, "HSE06": 0.33, "PBEsol": 0.25}, "initial-state_part_in_r²SCAN_eV": 1.19, "final-state_part_in_r²SCAN_eV": -0.89}], "in_r²SCAN": {"bader_charge_without_and_with_the_hole_e": [0.28, -0.79], "species'_gain_of_bader_electrons_with_the_hole": 0.1, "range_of_the_like_atoms'_initial-state_shifts_from_this_one_eV": [-0.32, 0.22], "correction_for_the_hole's_images_already_included_eV": 3.01}}, {"line": "N 1s", "atom": "N4", "which_is": "N in C8H26N4Zr, bonded to 2 C and Zr", "atoms_like_it_with_itself": 2, "bond_lengths_ang": {"C": [1.45, 1.45], "Zr": [2.08]}, "height_over_the_clean_face's_outermost_heavy_atom_ang": 2.7, "binding_energy_eV": {"r²SCAN": 403.13, "HSE06": 403.19, "PBEsol": 403.28}, "shifts": [{"from": "free Zr(NMe2)4's N bonded to 2 C and Zr", "eV": {"r²SCAN": 0.29, "HSE06": 0.31, "PBEsol": 0.27}, "initial-state_part_in_r²SCAN_eV": 1.31, "final-state_part_in_r²SCAN_eV": -1.02}], "in_r²SCAN": {"bader_charge_without_and_with_the_hole_e": [-1.27, -1.19], "species'_gain_of_bader_electrons_with_the_hole": 0.16, "range_of_the_like_atoms'_initial-state_shifts_from_this_one_eV": [0.0, 0.14], "correction_for_the_hole's_images_already_included_eV": 3.05}}, {"line": "O 1s", "atom": "O5", "which_is": "surface O bonded to H and Ti, and to Zr of the species", "atoms_like_it_with_itself": 1, "bond_lengths_ang": {"H": [0.99], "Ti": [1.9], "species Zr": [2.37]}, "hydrogen_bonds": ["donated to O, 1.94 Å from the H"], "height_over_the_clean_face's_outermost_heavy_atom_ang": -0.1, "binding_energy_eV": {"r²SCAN": 536.98, "HSE06": 537.06, "PBEsol": 536.92}, "shifts": [{"from": "the substrate's own line", "eV": {"r²SCAN": 1.33, "HSE06": 1.3, "PBEsol": 1.24}, "initial-state_part_in_r²SCAN_eV": 0.28, "final-state_part_in_r²SCAN_eV": 1.05}], "in_r²SCAN": {"bader_charge_without_and_with_the_hole_e": [-1.29, -0.83], "correction_for_the_hole's_images_already_included_eV": 2.7}}, {"line": "O 1s", "atom": "O6", "which_is": "surface O bonded to Ti", "atoms_like_it_with_itself": 1, "bond_lengths_ang": {"Ti": [1.69]}, "hydrogen_bonds": ["accepted from O, 1.42 Å from the H", "accepted from N, 1.82 Å from the H"], "height_over_the_clean_face's_outermost_heavy_atom_ang": -0.3, "binding_energy_eV": {"r²SCAN": 535.02, "HSE06": 535.03, "PBEsol": 535.14}, "shifts": [{"from": "the substrate's own line", "eV": {"r²SCAN": -0.63, "HSE06": -0.73, "PBEsol": -0.55}, "initial-state_part_in_r²SCAN_eV": -0.96, "final-state_part_in_r²SCAN_eV": 0.33}], "in_r²SCAN": {"bader_charge_without_and_with_the_hole_e": [-1.05, -0.66], "correction_for_the_hole's_images_already_included_eV": 2.61}}, {"line": "O 1s", "atom": "O7", "which_is": "surface O bonded to Ti, and to Zr of the species", "atoms_like_it_with_itself": 1, "bond_lengths_ang": {"Ti": [1.75], "species Zr": [2.05]}, "height_over_the_clean_face's_outermost_heavy_atom_ang": 0.0, "binding_energy_eV": {"r²SCAN": 535.34, "HSE06": 535.38, "PBEsol": 535.43}, "shifts": [{"from": "the substrate's own line", "eV": {"r²SCAN": -0.31, "HSE06": -0.38, "PBEsol": -0.26}, "initial-state_part_in_r²SCAN_eV": -0.55, "final-state_part_in_r²SCAN_eV": 0.24}], "in_r²SCAN": {"bader_charge_without_and_with_the_hole_e": [-1.14, -0.72], "correction_for_the_hole's_images_already_included_eV": 2.72}}], "agreement_of_the_functionals": {"shifts_whose_sign_they_agree_on": 7, "shifts_whose_sign_they_disagree_on": 0, "their_mean_span": "0.12 eV, or 14% of the shifts' mean size"}, "clean_face's_top_atoms'_binding_energies_in_r²SCAN_eV": ["O bonded to H and Ti, 0.1 Å deep: 536.17", "O bonded to H and Ti, 0.1 Å deep: 536.97", "O bonded to 2 Ti, 0.9 Å deep: 535.73", "O bonded to 3 Ti, 1.9 Å deep: 535.79", "O bonded to 3 Ti, 3.5 Å deep: 535.63"], "structure": {"about": "In Å, with z along the outward normal. The atoms with lines are numbered, and the rest of the species and the slab's nearest atoms follow.", "cell_ang": [[11.325, 0.0, 0.0], [0.0, 11.325, 0.0], [0.0, 0.0, 27.0]], "atoms": ["Zr1 0.00 0.00 0.00", "N2 2.03 1.23 -0.04", "C3 3.11 0.73 0.84", "N4 -0.93 1.56 1.01", "O5 -0.41 1.48 -1.80", "O6 3.95 1.36 -1.97", "O7 0.19 -1.09 -1.73", "H 2.43 1.13 -0.99", "H -2.44 -1.06 -0.90", "C -1.17 1.28 2.41", "C -1.46 2.86 0.68", "H -0.58 1.93 3.07", "H -2.23 1.42 2.68", "H -0.93 0.24 2.67", "H -2.56 2.89 0.80", "H -1.23 3.14 -0.34", "H -1.04 3.63 1.34", "C 1.42 -2.59 0.79", "N 0.87 -1.34 1.31", "C 1.23 -1.22 2.71", "H 1.03 -3.45 1.34", "H 1.17 -2.73 -0.27", "H 2.52 -2.61 0.88", "H 0.99 -0.24 3.11", "H 2.30 -1.38 2.86", "H 0.70 -1.98 3.32", "C -1.92 -2.67 0.19", "N -2.09 -1.21 0.05", "C -3.17 -0.73 0.93", "H -1.19 -3.04 -0.52", "H -2.87 -3.18 0.02", "H -1.57 -2.88 1.20", "H -3.34 0.33 0.76", "H -4.09 -1.28 0.73", "H -2.88 -0.89 1.97", "C 1.89 2.69 0.16", "H 1.14 3.09 -0.51", "H 1.59 2.88 1.19", "H 2.85 3.19 -0.04", "H 3.30 -0.32 0.63", "H 4.03 1.30 0.66", "H 2.81 0.84 1.88", "H -1.40 1.47 -1.81", "H 4.10 -0.05 -1.91", "Ti 3.89 2.50 -3.21", "Ti 0.11 -2.08 -3.18", "Ti 0.08 2.56 -3.28", "O -4.15 -0.97 -1.98", "H -3.70 0.53 -1.89", "O 4.19 -1.09 -1.87", "O 0.06 -3.80 -2.60", "O 0.13 4.23 -2.62", "O -1.78 2.54 -3.78", "O 5.80 2.38 -3.69", "H -5.12 -0.98 -1.79", "O 1.93 2.27 -3.64", "O 1.99 -1.93 -3.68", "O -3.62 -3.81 -2.61", "O -3.34 1.46 -1.88", "O -1.83 -1.80 -3.63", "O 3.85 4.24 -2.53", "Ti -3.70 -2.17 -3.34", "O 3.86 2.04 -5.20", "O -3.68 4.25 -2.58", "O 0.09 2.07 -5.22", "O 0.08 -1.71 -5.19"]}, "run_times": ["the ground state of a slab in VASP, in PBEsol and then r²SCAN, with its answer to a field (163 atoms): 1,334 s on 16 vCPUs (Intel Xeon).", "the ground state of a slab in VASP, in PBEsol and then r²SCAN and then HSE06 (163 atoms): 5,521 s on 16 vCPUs (Intel Xeon).", "a core hole of a slab in VASP, in PBEsol and then r²SCAN, 7 runs (163 atoms): 736 to 1,465 s each on 16 vCPUs (AMD EPYC, Intel Xeon).", "a core hole of a slab in VASP, in PBEsol and then r²SCAN and then HSE06, 7 runs (163 atoms): 2,479 to 4,941 s each on 16 vCPUs (AMD EPYC, Intel Xeon)."]}